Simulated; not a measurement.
{"formula": "HfCuSn", "space_group": "P6_3mc", "property": "electron–phonon coupling and superconductivity", "method": {"name": "Harmonic phonons and their coupling to the electrons by linear response in r²SCAN, without spin–orbit coupling, and then the isotropic Eliashberg equations, with an assumed μ* of 0.13, the conventional value (arXiv:cond-mat/9604124), which we take at the phonons' root mean square energy", "program": "dft", "known_error": "In our tests on 39 superconductors it gave 0.3 to 5.5 times the measured transition temperature, and typically 1.3 times, on 20 its λ was typically 1.5 times the value inferred from experiment, and a few metals that hardly superconduct, or don't, got transitions of up to 12 K."}, "notes": ["The mesh of phonons stands for a supercell 13 Å wide. The electrons' smearing of 0.4 eV, with which the phonons were calculated, can hide a weak charge-density wave. For the sums over the Fermi surface, the phonons and their coupling were interpolated onto a much denser mesh.", "With an eighth of the points on the mesh for the Fermi surface, λ comes out within 1%. The full mesh's density of states is within 3% of the converged one. The phonons' own mesh wasn't refined. At q = (0.5, 0, 0) and q = (0.5, 0, 0.5) in the reciprocal axes of the cell that is given, where a distortion would double the primitive cell, the phonons are merely interpolated, so an instability there could be missed.", "A transition temperature of zero means that none was found down to 0.1 K."], "structure": {"cell": {"a": 4.446, "c": 6.431}, "sites": [["Hf", "2a", 0, 0, 0], ["Cu", "2b", "1/3", "2/3", 0.184], ["Sn", "2b", "1/3", "2/3", 0.7555]], "relaxed_in": "r²SCAN", "starting_structure": "a calculated one from the Materials Project"}, "values": {"electron_phonon_coupling_lambda": 0.28, "lambda_by_the_element_that_moves": {"Hf": 0.12, "Cu": 0.09, "Sn": 0.08}, "three_lowest_branches_share_of_lambda_percent": 33, "most_strongly_coupled_share_of_the_zone_that_gives_half_of_lambda_percent": 17, "superconducting_temperature_K": 0.0, "superconducting_temperature_at_other_mu_star_K": {"0.10": 0, "0.16": 0}, "superconducting_temperature_anisotropic_K": 0.0, "sommerfeld_coefficient_with_phonon_enhancement_mJ_per_K2_per_mol_of_formula_units": 2.8, "states_of_both_spins_at_fermi_level_per_eV_per_atom": 0.31, "plasma_energy_eV": 3.2, "root_mean_square_fermi_speed_1e6_m_per_s": 0.49, "coupling_weighted_logarithmic_mean_phonon_energy_meV": 12, "coupling_weighted_root_mean_square_phonon_energy_meV": 14, "lambda_times_mean_square_phonon_energy_meV2": 56, "phonon_energy_below_which_half_of_lambda_lies_meV": 12, "highest_phonon_energy_meV": 27}, "ground_state": {"method": "r²SCAN", "program": "dft", "energy_above_hull_meV_per_atom": 0, "magnetic_order": "none"}, "run_times": {"this_property": ["r²SCAN single point, 2 runs (6 atoms): 3 s (100 k-points) and 10 s (968 k-points) on 4 vCPUs (AMD EPYC 9R45).", "r²SCAN relaxation (6 atoms, 486 k-points, 2 steps): 17 s on 4 vCPUs (Intel Xeon 6975P-C).", "r²SCAN DFPT electron–phonon coupling with its ground state, Boltzmann resistivity and Eliashberg equations (6 atoms, 486 k-points, 18-point q-mesh, 9,216-point fine k- and q-mesh): 14 min on 60 vCPUs (AMD EPYC).", "Together these used 14 vCPU-hours."]}}